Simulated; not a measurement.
{"formula": "Fe3Ir", "space_group": "R-3m", "property": "electric field gradients and quadrupole couplings", "method": {"name": "r²SCAN", "program": "dft", "known_error": "These runs use the DFT code's usual PAW data, as the ground state did."}, "notes": ["The gradients are for atoms at rest. Vzz is the tensor's principal value of largest size. A coupling is the size of eQVzz/h, for the isotope's tabulated quadrupole moment Q (Stone, IAEA, INDC(NDS)-0833, 2021).", "Spin–orbit coupling is left out, which can move the gradients at and beside Ir. In our tests it moved some heavy elements' by next to nothing, and Bi's in Bi₂Se₃ by over half.", "The gradients are those of the magnetic state, whose order, uneven filling of the orbitals or slight distortion can give a site a gradient or an asymmetry that the structure's symmetry forbids. Where it makes a site's atoms differ, the largest is given. An NQR line leaves out the hyperfine field of that order, which would split it.", "The remaining notes are on the crystal's structure and ground state.", "r²SCAN puts the magnetic metals Cr, Fe and Co too low in energy beside many of their compounds, so one that has been made can seem unstable, most of all where that element is among its competing phases.", "The magnetic orders were compared without spin–orbit coupling, which is strong on Ir, and can change which is lowest.", "r²SCAN can give a metal moments that are too large, or that the real one lacks, and can choose the wrong order."], "caution": "Some of these results are doubtful; see the notes after them.", "values": {"sites": {"Fe": {"Vzz_1e21_V_per_m2": 2.14, "asymmetry": 0.73}, "Ir": {"Vzz_1e21_V_per_m2": -4.99, "asymmetry": 0.0, "Vzz_axis": "along c (towards a neighbouring Ir)", "isotope": "191Ir", "quadrupole_coupling_size_MHz": 98.4, "highest_NQR_line_MHz": 49.2}}}, "structure": {"cell": {"a": 8.215, "c": 2.633}, "sites": [["Fe", "9d", 0.5, 0, 0.5], ["Ir", "3b", 0, 0, 0.5]], "relaxed_in": "r²SCAN", "starting_structure": "a calculated one from the Alexandria database"}, "ground_state": {"method": "r²SCAN", "program": "dft", "energy_above_hull_meV_per_atom": 57, "magnetic_order": "ferromagnetic"}, "notes_on_the_results": {"notes": ["At Ir, a coarser mesh of k-points changes the gradient by 6%.", "By Löwdin's projections in the DFT code, Ir's d orbitals hold 8.09 electrons, and dxy + dx²−y² − (dxz + dyz)/2 − dz² is +0.12, with z along the axis of Vzz. These counts move charge from anions to cations, so they compare only between sites with like neighbours, and to about 0.03 electron. A positive imbalance makes Vzz more positive, but uneven p orbitals, which aren't counted, often outweigh it.", "The gradient at Ir is less sure than the known error says.", "At Fe, a coarser mesh of k-points may change the gradient by up to a quarter, or by 0.04 × 10²¹ V/m² where it is small.", "The remaining notes are on the crystal's structure and ground state.", "The crystal lies 57 meV per atom above another structure of this formula, one built by analogy with a form of Fe₃Co, in space group P4/mmm."]}, "run_times": {"this_property": ["r²SCAN single point with electric field gradients (4 atoms, 21,296 k-points, spin-polarised): 2.1 min on 16 vCPUs (Intel Xeon).", "r²SCAN single point with electric field gradients on a coarser k-mesh as a check (4 atoms, 8,192 k-points, spin-polarised): 98 s on 4 vCPUs (Intel Xeon).", "r²SCAN single point (4 atoms, 4,394 k-points, spin-polarised): 27 s on 16 vCPUs (AMD EPYC).", "Together these used 48 vCPU-minutes."]}}